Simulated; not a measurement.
{"formula": "BaPt3GeP", "space_group": "Cmcm", "property": "electric field gradients and quadrupole couplings", "method": {"name": "r²SCAN", "program": "dft", "known_error": "In our tests on 74 crystals, 83 quadrupole couplings of various elements lay typically 10% from the measured ones, and within 25% four times in five, though small ones can be far off."}, "notes": ["The gradients are for atoms at rest. Vzz is the tensor's principal value of largest size. A coupling is the size of eQVzz/h, for the isotope's tabulated quadrupole moment Q (Stone, IAEA, INDC(NDS)-0833, 2021). A site's number counts its element's sites in the structure's order.", "Spin–orbit coupling is left out, which can move the gradients at and beside Pt. In our tests it moved some heavy elements' by next to nothing, and Bi's in Bi₂Se₃ by over half."], "caution": "Some of these results are doubtful; see the notes after them.", "structure": {"cell": {"a": 6.636, "b": 12.642, "c": 6.292}, "sites": [["Ba", "4c", 0, 0.2481, 0.25], ["Pt", "4c", 0, 0.7564, 0.25], ["Pt", "8e", 0.2874, 0, 0], ["Ge", "4c", 0, 0.9479, 0.25], ["P", "4c", 0, 0.5785, 0.25]], "relaxed_in": "r²SCAN", "starting_structure": "a calculated one from the Alexandria database"}, "values": {"sites": {"Ba": {"Vzz_1e21_V_per_m2": 5.07, "asymmetry": 0.47, "Vzz_axis": "along b", "isotope": "137Ba", "quadrupole_coupling_size_MHz": 28.9, "highest_NQR_line_MHz": 15.0}, "Pt1": {"Vzz_1e21_V_per_m2": null}, "Pt2": {"Vzz_1e21_V_per_m2": null}, "Ge": {"Vzz_1e21_V_per_m2": 8.83, "asymmetry": 0.49, "isotope": "73Ge", "quadrupole_coupling_size_MHz": 41.9, "highest_NQR_line_MHz": 6.84}, "P": {"Vzz_1e21_V_per_m2": -4.15, "asymmetry": 0.76}}}, "ground_state": {"method": "r²SCAN", "program": "dft", "energy_above_hull_meV_per_atom": 62, "magnetic_order": "none"}, "notes_on_the_results": {"notes": ["In 10²¹ V/m², Vzz comes out as −57.6 (asymmetry 0.06) at Pt1 and +22.4 (asymmetry 0.51) at Pt2. That isn't given as a value, since it's what is left of large parts that cancel, on which our codes have disagreed.", "At Ge and P, a coarser mesh of k-points may change the gradient by up to a quarter, or by 0.04 × 10²¹ V/m² where it is small."]}, "run_times": {"this_property": ["r²SCAN single point with electric field gradients (12 atoms, 720 k-points): 23 s on 16 vCPUs (AMD EPYC).", "r²SCAN single point with electric field gradients (12 atoms, 320 k-points): 34 s on 4 vCPUs (AMD EPYC).", "Together these used 8.4 vCPU-minutes."]}}